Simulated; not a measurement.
{"formula": "Tl2CrCl3F", "space_group": "Cmmm", "property": "relaxed structure and formation energy", "method": {"name": "r²SCAN+U+rVV10 (U = 1 eV on Cr)", "program": "our DFT code", "known_error": "On oxides and halides with a U in our tests, it missed measured formation enthalpies by 0.03 eV per atom and volumes by 2% on average. Its competing phases and elements may have used any of our builds. Put on one zero, their energies agreed within 0.13 meV per atom in nine of ten, but about one magnetic run in fifty ended in another state."}, "notes": ["A learned potential took the relaxation's first steps, and DFT finished it. No distortion of lower symmetry was looked for, except any that an order of spins or orbitals brings, so the crystal may be unstable against one.", "The values with spin–orbit coupling rest on a further run, with no atom moved and the spins started along c. All the others leave it out. In our tests on six compounds, our DFT code and VASP differed by 0.01 eV per atom on average in the coupling's effect on the formation energy.", "The hull is built from a list of measured and predicted phases of these elements, in the same method. Most of those were relaxed by a learned potential and then loosely by DFT, which in a few left the potential's cell as it was.", "The energies of the metals with a U, and of O₂, F₂ and Cl₂, each have a shift that is fitted to measured formation enthalpies.", "In our tests on fluorides of Cr and Co, the method favoured the metal's higher valence by about 0.2 eV per metal atom, which bears on the energy above the hull.", "A label such as Cl1 counts that element's sites, in the structure's order.", "The formation energy is relative to hcp Tl, Cr's fitted energy, Cl₂'s fitted energy and F₂'s fitted energy.", "Our list of phases has no other structure of this formula, so none was compared.", "Its gap is called direct or indirect in the zone of the magnetic cell, which is twice as large as the crystal's primitive cell and folds its bands.", "In our tests on five chlorides and bromides, the gap in r²SCAN with a U was up to 1.5 eV too narrow. We have tested no fluoride, whose gap may be several eV too narrow.", "With spin–orbit coupling a gap in r²SCAN+U+rVV10 is usually too narrow, so it needn't be nearer the real one than the gap without.", "r²SCAN+U+rVV10 can choose the wrong magnetic order, or give one to a crystal that really has none.", "With a U, an order of the d orbitals can distort a crystal far more than it really does."], "caution": "Some of these results are doubtful; see the notes after them.", "values": {"formation_energy_eV_per_atom": -1.557, "energy_above_hull_meV_per_atom": 0, "band_gap_eV": 1.29, "gap_is_direct": false, "least_direct_gap_eV": 1.43, "density_g_per_cm3": 6.04, "volume_Å3_per_atom": 23.01, "magnetic_order": "antiferromagnetic", "kind_of_order_is_decided_in_this_method": true, "net_moment_μB_per_formula_unit": 0.0, "formation_energy_with_spin_orbit_eV_per_atom": -1.505, "band_gap_with_spin_orbit_eV": 1.02, "dimensions_of_bonding": 3, "is_polar": false, "nearest_neighbours_Å": {"Cr–F": 1.96, "Cr–Cl": 2.48, "Tl–Cl": 3.13}, "neighbours": {"Tl": "8 Cl (2 at 3.13, 4 at 3.31 and 2 at 3.40 Å) [TlCl₈ cube]", "Cr": "2 F at 1.96 Å (180° apart) and 4 Cl (2 at 2.48 and 2 at 2.67 Å) [CrF₂Cl₄ octahedron]", "Cl1": "2 Cr at 2.67 Å (180° apart) and 4 Tl at 3.13 Å", "Cl2": "1 Cr at 2.48 Å and 6 Tl (4 at 3.31 and 2 at 3.40 Å)", "F": "2 Cr at 1.96 Å (180° apart)"}, "shortest_distances_of_other_pairs_Å": {"Tl–F": 3.62, "Tl–Tl": 3.88, "Cr–Cr": 3.92}, "lowest_mixture_of_other_formulas": [{"formula": "Tl4CrCl6", "space_group": "Cccm", "share_of_atoms": 0.786, "formation_energy_eV_per_atom": -1.22, "structure_is_by_analogy": true}, {"formula": "CrF3", "space_group": "R-3c", "share_of_atoms": 0.191, "formation_energy_eV_per_atom": -3.045, "structure_is_from": "the Materials Project"}, {"formula": "Cr", "share_of_atoms": 0.024}], "energy_above_that_mixture_meV_per_atom": -18}, "structure": {"cell": {"a": 5.339, "b": 15.396, "c": 3.92}, "sites": [["Tl", "4i", 0, 0.1586, 0], ["Cr", "2c", 0.5, 0, 0.5], ["Cl", "2d", 0, 0, 0.5], ["Cl", "4j", 0, 0.339, 0.5], ["F", "2b", 0.5, 0, 0]], "relaxed_in": "r²SCAN+U+rVV10 (U = 1 eV on Cr)", "before_relaxation": {"source": "a calculated one from the Alexandria database", "space_group": "Immm", "cell": {"a": 4.058, "b": 5.367, "c": 16.753}, "sites": [["Tl", "4i", 0, 0, 0.3517], ["Cr", "2a", 0, 0, 0], ["Cl", "2d", 0.5, 0, 0.5], ["Cl", "4i", 0, 0, 0.1526], ["F", "2b", 0, 0.5, 0.5]]}}, "notes_on_the_results": {"notes": ["The crystal's relaxation began in space group Immm with 7 atoms in the primitive cell, and didn't keep that symmetry.", "Through its 8 Cl, Tl shares faces with 4 Tl, edges with 7 Tl and 4 Cr, and corners with 6 Tl and 2 Cr. Through its 4 Cl and 2 F, Cr shares edges with 8 Tl, and corners with 4 Tl and 4 Cr (Cr–F/Cl–Cr 180°).", "The lowest calculated mixture of competing phases rests on the fitted energy of Cr, with which that metal's compounds are usually off by 0.1 eV for each of its atoms, and seldom by over 0.3. Alloys and other metal-rich compounds of Cr are left out in r²SCAN+U+rVV10, and one of them might lower the mixture.", "Occupations of the d shells' natural orbitals, out of 1 for each spin, with U = 1 eV on Cr: Cr, majority 0.99 × 3, 0.97, 0.19 and minority 0.14, 0.10, 0.05 × 2, 0.03.", "The electrons with a U may settle in several states, and this is the lowest that a search found in this cell. The orbitals with a U have less symmetry than the starting structure, and the atoms were free to follow.", "The search for the ground state also went on from the structure and moments of another calculation of this crystal, which had ended lower than its usual starts, and whose times aren't counted here."]}, "run_times": {"relaxation_and_ground_state": ["The learned potential PET-OMat, first guess at the structure, which DFT may not use (7 atoms): 7 s on 4 vCPUs (Intel Xeon).", "Our DFT code, r²SCAN+U+rVV10 single point, 18 runs (spin-polarised): from 7 s (7 atoms, 120 k-points, light settings) to 22 s (7 atoms, 288 k-points) on 4 vCPUs (AMD EPYC), summing to 4.0 min.", "Our DFT code, r²SCAN+U+rVV10 single point, 13 runs (14 atoms, spin-polarised, light settings): from 5 s (72 k-points) to 16 s (120 k-points) on 16 vCPUs, summing to 1.9 min.", "Our DFT code, r²SCAN+U+rVV10 search for the lowest filling of the orbitals, 4 runs (spin-polarised, light settings): from 11 s (7 atoms, 15 k-points) to 17 s (14 atoms, 9 k-points) on 4 vCPUs, summing to 52 s.", "Our DFT code, r²SCAN+U+rVV10 search for the lowest filling of the orbitals (14 atoms, 9 k-points, spin-polarised, light settings): 33 s on 16 vCPUs (Intel Xeon).", "Our DFT code, r²SCAN+U+rVV10 relaxation, 14 runs (spin-polarised): from 7 s (7 atoms, 240 k-points, 2 steps) to 56 s (14 atoms, 144 k-points, 10 steps) on 16 vCPUs, summing to 4.0 min.", "Our DFT code, r²SCAN+U+rVV10 relaxation, 11 runs (spin-polarised): from 14 s (7 atoms, 120 k-points, 7 steps) to 47 s (14 atoms, 60 k-points, 2 steps) on 16 vCPUs (Intel Xeon), summing to 4.0 min.", "Our DFT code, r²SCAN+U+rVV10 single point, 15 runs (spin-polarised): from 5 s (14 atoms, 18 k-points, light settings) to 50 s (14 atoms, 120 k-points) on 16 vCPUs (Intel Xeon), summing to 2.9 min.", "Our DFT code, r²SCAN+U+rVV10 single point (7 atoms, 64 k-points, spin-polarised): 14 s on 4 vCPUs (Intel Xeon).", "Our DFT code, r²SCAN+U+rVV10 single point with band energies, 3 runs (14 atoms, spin-polarised): from 10 s (18 k-points, bands at 11 k-points) to 22 s (144 k-points, bands at 78 k-points) on 16 vCPUs (Intel Xeon), summing to 44 s.", "Our DFT code, r²SCAN+U+rVV10+SOC single point with band energies, 2 runs (14 atoms, 18 k-points): 77 s (bands at 11 k-points) and 18 min (with a search for the band edges over many further k-points) on 16 vCPUs (Intel Xeon).", "Together these used 9.2 vCPU-hours."]}}